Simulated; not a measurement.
{"property": "formation energy and charge levels of a defect in a 2D semiconductor or insulator", "host": "monolayer HfS₂ (1T)", "formula": "HfS2", "defect": "an adatom of Mo", "symbol": "Mo_ad", "series": ["Adatoms on monolayer HfS₂, with what is put in changing", "Monolayers with Mo as an adatom, with the host changing"], "method": "Plane-wave PAW DFT in our DFT code, on a free-standing monolayer that repeats only in its plane, with no symmetry and no vibrations. r²SCAN+rVV10 made 120 rough relaxations in a cell of 36 sites at one k-point, from different sites, remade bonds, random moves and net spins, and from the lowest neutral shapes among 120 relaxations in a learned potential. The search had no starts from the learned potential PET-MAD. In 3,051 other cases its starts gave a neutral form over 0.1 eV (4% of a typical gap) below the other first starts' in 1.0%, and such a form of another defect in 2.4%. That test covered only neutral states. r²SCAN+rVV10 relaxed the lowest few at each charge in the main cell of 108 sites at Γ, and HSE06, which has no dispersion here, relaxed the lowest few of those, and each charge's shape at the next. r²SCAN+rVV10 also tried HSE06's lowest. rev-vdW-DF2 relaxed only r²SCAN+rVV10's lowest, or failing that HSE06's. Each of these three functionals has its own lattice, which is held. Forces were brought under 0.025 eV/Å. The charges from −2 to +2 were tried. The screened hybrid is a single point on HSE06's structure. It is r²SCAN with a share of exact exchange that follows the sheet's calculated screening, from 10% at short range to 100% at long range. Spin–orbit coupling is only in the values that name it, which are single points with any moment along the normal. Each listed charge's lowest state in the main cell was tested by our DFT code's search for lower electronic states. A charged cell is corrected to a lone defect by our own form of the dielectric-slab correction (after Komsa and others, Phys. Rev. X 4, 031044), with r²SCAN+rVV10's static polarisabilities and the far atoms' potentials.", "lab_check_and_known_error": "This kind missed its lab check for levels, sites and ionisation energies, and passed it for the type of doping. The levels were measured by tunnelling in Mo and W dichalcogenides on substrates, while these sheets are free, and are themselves uncertain by 0.1 to 0.35 eV. With spin–orbit shifts added, HSE06's one-electron levels missed 21 measured depths by 0.30 eV on average (14% of the gap, against a mark of 10%), mostly by being shallower, and ordered 87% of clearly different pairs rightly. Its charge transition levels missed 12 by 0.29 eV (15%), the screened hybrid's by 0.27 (14%), and both ordered only 55% rightly. HSE06 had the measured type of doping in 24 of 26 cases, and the site, shape or spin in 10 of 14, some of them measured on thicker crystals, and two hosts' ionisation energies missed by 3% on average. Before doubtful measurements were set aside those were 25 of 29, 10 of 15 and, for three hosts, 6%. No formation energy was checked against a measurement. In r²SCAN+rVV10, and mostly in Mo and W dichalcogenides, a cell about twice as large moved formation energies and levels by 0.02 eV on average (under 1% of the mean energy or gap), though a shallow carrier's can move by 0.2. In that functional VASP repeated 49 formation energies to 0.02 eV on average (0.7% of their mean size), and 99 levels to under 0.01 eV (0.3% of the gap). In 59 cases from across this kind, a search with three times the starts found an HSE06 state that was over 0.1 eV lower (4% of a typical gap) at 10 of 195 charges, by up to 0.85 eV, though at none in a Mo or W dichalcogenide.", "definitions": "A defect counts as named while its guests stay near their sites and no other atom leaves its own by most of a bond. Other defects of the same atoms, such as swaps, weren't searched in full. Charge transition levels are thermodynamic, between the lowest shapes and spins found at each charge, and include the weakly screened energy of charging a sheet in vacuum. Of the band gaps, only the screened hybrid's and G₀W₀'s have that energy too, so a level just beyond another method's edge (a negative depth) can be inside a free sheet's gap. The screened hybrid's depths can be a few tenths of an eV too large, as its gap is mostly wider than G₀W₀'s and lacks spin–orbit coupling. A substrate or a dielectric would narrow the gap, and make donors and acceptors shallower. A carrier spreads over the cell if its mean weight on the outer half of the atoms is over 60% of that on all. A charge that is only such a carrier isn't counted, and a method that doesn't hold a charge has no value for its levels. A defect that is positive at mid-gap acts as a donor, and one that is negative as an acceptor, while a neutral one may still be a deep trap. There two charges are given where a level lies within 0.1 eV, and a neutral defect's spread carrier counts as given up. The screening length is 2π times the in-plane polarisability. One-electron levels are Kohn–Sham eigenvalues above that method's valence band, aligned by the far atoms with no charge correction. They're among the ten bands on either side of the last filled one, less those that spread over the cell. Without spin or spin–orbit coupling each holds two electrons. HSE06's solid reservoirs have r²SCAN+rVV10's cells, which are scaled to its own minimum unless they hold layers, chains or molecules. In a limit that is rich in one of the host's elements, the monolayer sets the other's, and no further compound is considered. A method in which the monolayer is unstable against its elements has no such limits. Heights count from the bent sheet, and nearest atoms are in Å from the defect's middle, with z along the normal. Moments are Hirshfeld's. A small v is a vacancy.", "notes": ["Mo_ad(+1) has another spin within 0.05 eV in HSE06, so its spin is undecided.", "The charge +3 wasn't tried, and may be stable too.", "In HSE06 and the screened hybrid the charge +1 is stable over less than 0.15 eV, which is within the method's error.", "In HSE06 the charge -1 is stable over less than 0.15 eV, which is within the method's error.", "In the screened hybrid the charge -2 is stable over less than 0.15 eV, which is within the method's error."], "host_values": {"lattice_constants_Å": {"HSE06": [3.649], "r²SCAN+rVV10": [3.633], "rev-vdW-DF2": [3.629]}, "bonds_in_HSE06_Å": {"Hf–S": [2.55]}, "band_gap_eV": {"HSE06": 2.18, "screened hybrid": 3.05, "r²SCAN+rVV10": 1.63, "rev-vdW-DF2": 1.22, "r²SCAN+rVV10 with spin–orbit coupling": 1.56, "G₀W₀ from r²SCAN, on HSE06's structure": 3.04}, "valence_band_from_the_vacuum_eV": {"HSE06": -7.06, "screened hybrid": -7.5, "r²SCAN+rVV10": -6.71, "rev-vdW-DF2": -6.52, "r²SCAN+rVV10 with spin–orbit coupling": -6.64}, "static_screening_length_in_r²SCAN+rVV10_Å": 101.8, "carriers_trapped_by_the_perfect_sheet": {"about": "In the same cells and methods, the sheet with no defect was searched for a pair of holes or of electrons that traps itself, from joined atoms and broken bonds, and in HSE06 for a single carrier, from a few distortions. A positive depth means that they are lower trapped than in the band, and a negative one that the state is metastable. No barrier to trapping was calculated, and none of this was checked against a measurement.", "states": [{"carriers": "two holes", "structure_in_HSE06": "Of the host's atoms, these have drawn together: S–S from 3.65 to 2.09 Å. Of the host's atoms, these have drawn apart: Hf–S from 2.55 to 3.66 Å (×2). The sheet bends by 0.2 Å across the cell.", "transition": "(+2/0)", "above_the_valence_band_eV": {"HSE06": -0.27, "screened hybrid": 0.06, "r²SCAN+rVV10": -0.7}}]}, "formation_energy_eV_per_formula_unit": {"HSE06": -5.32, "r²SCAN+rVV10": -5.21, "rev-vdW-DF2": -4.72}}, "formation_energy_when_neutral_eV": {"from bcc Mo": {"HSE06": 2.64, "r²SCAN+rVV10": 2.82, "rev-vdW-DF2": 2.56}}, "energy_released_as_the_free_neutral_atom_joins_the_sheet_eV": {"HSE06": 2.62, "r²SCAN+rVV10": 3.16, "rev-vdW-DF2": 4.2}, "charge_with_the_Fermi_level_at_mid_gap": {"HSE06": "0", "screened hybrid": "0", "r²SCAN+rVV10": "0", "rev-vdW-DF2": "0"}, "charges_stable_within_the_gap": {"HSE06": [2, 1, 0, -1], "screened hybrid": [2, 1, 0, -1, -2]}, "charge_transition_levels": [{"transition": "(+2/+1)", "from_the_vacuum_eV": {"HSE06": -6.19, "screened hybrid": -6.18, "r²SCAN+rVV10": -6.27, "rev-vdW-DF2": -6.61, "r²SCAN+rVV10 with spin–orbit coupling": -6.26}, "above_the_valence_band_eV": {"HSE06": 0.87, "screened hybrid": 1.32, "r²SCAN+rVV10": 0.44, "rev-vdW-DF2": -0.09, "r²SCAN+rVV10 with spin–orbit coupling": 0.38}, "below_the_conduction_band_eV": {"HSE06": 1.31, "screened hybrid": 1.74, "r²SCAN+rVV10": 1.18, "rev-vdW-DF2": 1.31, "r²SCAN+rVV10 with spin–orbit coupling": 1.19}}, {"transition": "(+1/0)", "from_the_vacuum_eV": {"HSE06": -6.12, "screened hybrid": -6.14, "r²SCAN+rVV10": -6.14, "rev-vdW-DF2": -6.26, "r²SCAN+rVV10 with spin–orbit coupling": -6.14}, "above_the_valence_band_eV": {"HSE06": 0.94, "screened hybrid": 1.36, "r²SCAN+rVV10": 0.57, "rev-vdW-DF2": 0.26, "r²SCAN+rVV10 with spin–orbit coupling": 0.5}, "below_the_conduction_band_eV": {"HSE06": 1.24, "screened hybrid": 1.7, "r²SCAN+rVV10": 1.06, "rev-vdW-DF2": 0.96, "r²SCAN+rVV10 with spin–orbit coupling": 1.06}}, {"transition": "(0/-1)", "from_the_vacuum_eV": {"HSE06": -4.99, "screened hybrid": -5.05, "r²SCAN+rVV10": -5.04, "rev-vdW-DF2": -5.13, "r²SCAN+rVV10 with spin–orbit coupling": -5.04}, "above_the_valence_band_eV": {"HSE06": 2.06, "screened hybrid": 2.45, "r²SCAN+rVV10": 1.67, "rev-vdW-DF2": 1.39, "r²SCAN+rVV10 with spin–orbit coupling": 1.61}, "below_the_conduction_band_eV": {"HSE06": 0.12, "screened hybrid": 0.61, "r²SCAN+rVV10": -0.04, "rev-vdW-DF2": -0.17, "r²SCAN+rVV10 with spin–orbit coupling": -0.04}}, {"transition": "(-1/-2)", "from_the_vacuum_eV": {"HSE06": -4.5, "screened hybrid": -4.56, "r²SCAN+rVV10": -4.59, "rev-vdW-DF2": -4.71, "r²SCAN+rVV10 with spin–orbit coupling": -4.58}, "above_the_valence_band_eV": {"HSE06": 2.56, "screened hybrid": 2.93, "r²SCAN+rVV10": 2.12, "rev-vdW-DF2": 1.81, "r²SCAN+rVV10 with spin–orbit coupling": 2.06}, "below_the_conduction_band_eV": {"HSE06": -0.38, "screened hybrid": 0.12, "r²SCAN+rVV10": -0.5, "rev-vdW-DF2": -0.59, "r²SCAN+rVV10 with spin–orbit coupling": -0.5}}], "agreement_of_the_methods": "HSE06, r²SCAN+rVV10 and rev-vdW-DF2 agree on the sign of the formation energy from the elements, and span 0.26 eV, or 9% of the largest. HSE06, screened hybrid, r²SCAN+rVV10 and rev-vdW-DF2 agree on its charge at mid-gap. From the vacuum, the 4 functionals' (+2/+1) levels span 0.43 eV, or 20% of HSE06's gap. From the vacuum, the 4 functionals' (+1/0) levels span 0.14 eV, or 6% of HSE06's gap. From the vacuum, the 4 functionals' (0/-1) levels span 0.14 eV, or 6% of HSE06's gap. From the vacuum, the 4 functionals' (-1/-2) levels span 0.21 eV, or 10% of HSE06's gap.", "states": [{"charge": 2, "method": "HSE06", "net_spin_μB": 2, "structure": "One Mo lies 1.09 Å beyond the sheet's outer plane of atoms, in line with a site of Hf along the normal, with 3 S at 2.34 Å and 1 Hf at 2.72 Å.", "largest_moments_μB": ["Mo 1.67", "S 0.07", "S 0.07", "S 0.07"], "Bader_charges_e": ["Mo +1.09"], "one_electron_levels_in_the_gap_eV": {"HSE06": ["0.43: down, filled, 43% on Mo, 43% on S, 14% on Hf", "2.05 (×2): down, empty, 48% on Hf, 40% on S, 12% on Mo"], "r²SCAN+rVV10 with spin–orbit coupling": ["0.01: filled", "0.38: filled", "1.41 (×2): empty", "1.53 (×2): empty"]}, "charge_correction_eV": 2.14, "nearest_atoms": ["Mo 0.00 0.00 2.41", "S 1.81 -1.05 1.37", "S 0.00 2.10 1.37", "S -1.82 -1.05 1.37", "Hf 0.00 0.00 -0.31"], "next_states_found": [{"higher_by_eV": {"HSE06": 0.14}, "net_spin_μB": 4, "structure": "One Mo lies 1.18 Å beyond the sheet's outer plane of atoms, in line with a site of S on the sheet's far side along the normal, with 3 S at 2.37 and 2.42 (×2) Å and 3 Hf at 3.42 and 3.50 (×2) Å."}, {"higher_by_eV": {"HSE06": 0.15}, "net_spin_μB": 0, "structure": "One Mo lies 0.18 Å beyond the sheet's outer plane of atoms, in line with a site of S on the sheet's far side along the normal, with 4 S at 2.30 (×3) and 2.51 Å and 3 Hf at 2.87 Å. The sheet bends by 0.2 Å across the cell."}]}, {"charge": 1, "method": "HSE06", "net_spin_μB": 1, "structure": "One Mo lies 0.80 Å beyond the sheet's outer plane of atoms, in line with a site of S on the sheet's far side along the normal, with 3 S at 2.32 Å and 3 Hf at 2.92 (×2) and 3.30 Å.", "largest_moments_μB": ["Mo 0.82", "S 0.07", "S 0.07"], "Bader_charges_e": ["Mo +0.84"], "one_electron_levels_in_the_gap_eV": {"HSE06": ["0.24 (×2): up, filled, 48% on S, 38% on Mo, 14% on Hf", "2.15 (×2): up, empty, 40% on Hf, 37% on S, 24% on Mo", "0.37: down, filled, 45% on Mo, 38% on S, 17% on Hf", "0.49: down, filled, 43% on S, 37% on Mo, 20% on Hf", "1.78: down, empty, 41% on S, 35% on Hf, 24% on Mo"], "r²SCAN+rVV10 with spin–orbit coupling": ["0.19: filled", "0.22: filled", "0.28: filled", "0.42: filled", "1.07: empty", "1.41: empty", "1.48: empty", "1.55: empty"]}, "charge_correction_eV": 0.57, "nearest_atoms": ["Mo 0.00 0.00 2.25", "S -0.17 -2.19 1.52", "S -1.99 0.95 1.52", "S 1.92 1.11 1.55", "Hf 1.68 -1.04 0.10", "Hf -0.07 1.98 0.10", "Hf -1.96 -1.13 -0.16", "S -0.06 -0.03 -1.46"], "next_states_found": [{"higher_by_eV": {"HSE06": 0.03}, "net_spin_μB": 5, "structure": "One Mo lies 1.06 Å beyond the sheet's outer plane of atoms, in line with a site of S on the sheet's far side along the normal, with 3 S at 2.43 Å and 3 Hf at 3.30 Å."}, {"higher_by_eV": {"HSE06": 0.12}, "net_spin_μB": 1, "structure": "One Mo lies 0.16 Å beyond the sheet's outer plane of atoms, in line with a site of S on the sheet's far side along the normal, with 4 S at 2.28, 2.38 (×2) and 2.51 Å and 3 Hf at 2.81, 2.85 and 2.89 Å. Of the host's atoms, these have drawn apart: Hf–S from 2.55 to 3.24 Å. The sheet bends by 0.2 Å across the cell."}]}, {"charge": 0, "method": "HSE06", "net_spin_μB": 0, "structure": "One Mo lies 0.74 Å beyond the sheet's outer plane of atoms, in line with a site of S on the sheet's far side along the normal, with 3 S at 2.33 Å and 3 Hf at 2.91 Å.", "Bader_charges_e": ["Mo +0.65"], "one_electron_levels_in_the_gap_eV": {"HSE06": ["0.22: filled, 49% on Mo, 35% on S, 16% on Hf", "0.43 (×2): filled, 43% on S, 37% on Mo, 20% on Hf"], "r²SCAN+rVV10 with spin–orbit coupling": ["0.12 (×2): filled", "0.35 (×4): filled", "1.56 (×2): empty"]}, "nearest_atoms": ["Mo 0.00 0.00 2.21", "S 1.94 1.12 1.56", "S 0.00 -2.24 1.56", "S -1.94 1.12 1.56", "Hf 1.74 -1.00 0.10", "Hf 0.00 2.01 0.10", "Hf -1.74 -1.00 0.10", "S 0.00 0.00 -1.47"]}, {"charge": -1, "method": "HSE06", "net_spin_μB": 1, "structure": "One Mo lies 0.75 Å beyond the sheet's outer plane of atoms, in line with a site of S on the sheet's far side along the normal, with 3 S at 2.34 Å and 3 Hf at 2.92 Å.", "largest_moments_μB": ["Mo 0.94"], "Bader_charges_e": ["Mo +0.54"], "one_electron_levels_in_the_gap_eV": {"HSE06": ["0.30: up, filled, 48% on Mo, 34% on S, 18% on Hf", "0.42: up, filled, 42% on Mo, 39% on S, 19% on Hf", "0.58: up, filled, 39% on Mo, 38% on S, 24% on Hf", "1.31: up, filled, 51% on Mo, 31% on S, 17% on Hf", "0.62: down, filled, 40% on Mo, 35% on S, 26% on Hf", "0.76: down, filled, 38% on S, 34% on Mo, 28% on Hf", "0.82: down, filled, 36% on S, 34% on Mo, 29% on Hf"], "r²SCAN+rVV10 with spin–orbit coupling": ["0.20: filled", "0.33: filled", "0.41: filled", "0.49: filled", "0.59 (×2): filled", "1.23: filled", "1.56: empty"]}, "charge_correction_eV": 0.39, "nearest_atoms": ["Mo 0.00 0.00 2.23", "S 1.93 1.11 1.56", "S 0.03 -2.24 1.55", "S -1.93 1.14 1.55", "Hf -1.71 -0.99 0.08", "Hf 1.75 -1.00 0.12", "Hf 0.01 2.01 0.11", "S 0.02 0.01 -1.48"], "next_states_found": [{"higher_by_eV": {"HSE06": 0.38}, "net_spin_μB": 3, "structure": "One Mo lies 0.83 Å beyond the sheet's outer plane of atoms, in line with a site of S on the sheet's far side along the normal, with 3 S at 2.35 (×2) and 2.37 Å and 3 Hf at 2.96 (×2) and 3.12 Å."}]}, {"charge": -2, "method": "HSE06", "net_spin_μB": 2, "structure": "One Mo lies 0.77 Å beyond the sheet's outer plane of atoms, in line with a site of S on the sheet's far side along the normal, with 3 S at 2.34 Å and 3 Hf at 2.94 Å.", "largest_moments_μB": ["Mo 1.81", "S 0.08", "S 0.08", "S 0.08"], "Bader_charges_e": ["Mo +0.47"], "one_electron_levels_in_the_gap_eV": {"HSE06": ["0.49: up, filled, 48% on Mo, 32% on S, 21% on Hf", "0.62 (×2): up, filled, 43% on Mo, 34% on S, 22% on Hf", "1.47 (×2): up, filled, 50% on Mo, 30% on S, 20% on Hf", "1.01: down, filled, 35% on Hf, 34% on S, 30% on Mo", "1.16 (×2): down, filled, 38% on Hf, 34% on S, 28% on Mo"], "r²SCAN+rVV10 with spin–orbit coupling": ["0.36: filled", "0.51 (×2): filled", "0.70: filled", "0.85 (×2): filled", "1.32 (×2): filled"]}, "charge_correction_eV": 1.76, "nearest_atoms": ["Mo 0.00 0.00 2.26", "S 1.93 1.12 1.57", "S 0.00 -2.23 1.56", "S -1.93 1.11 1.56", "Hf 1.73 -1.00 0.11", "Hf 0.00 2.00 0.11", "Hf -1.73 -1.00 0.11", "S 0.00 0.00 -1.48"], "next_states_found": [{"higher_by_eV": {"HSE06": 0.53}, "net_spin_μB": 0, "structure": "One Mo lies 0.69 Å beyond the sheet's outer plane of atoms, in line with a site of S on the sheet's far side along the normal, with 3 S at 2.31 and 2.33 (×2) Å and 3 Hf at 2.85, 2.87 and 2.90 Å."}]}], "lowest_neutral_shapes_of_the_search": [{"method": "r²SCAN+rVV10, roughly, in the small cell", "above_the_lowest_eV": 0.0, "net_spin_μB": 0, "structure": "One Mo lies 0.73 Å beyond the sheet's outer plane of atoms, in line with a site of S on the sheet's far side along the normal, with 3 S at 2.33 Å and 3 Hf at 2.92 Å."}, {"method": "r²SCAN+rVV10, roughly, in the small cell", "above_the_lowest_eV": 0.46, "net_spin_μB": 2, "structure": "One Mo lies 0.80 Å beyond the sheet's outer plane of atoms, in line with a site of S on the sheet's far side along the normal, with 3 S at 2.33 (×2) and 2.34 Å and 3 Hf at 2.92 (×2) and 3.28 Å."}, {"method": "r²SCAN+rVV10, roughly, in the small cell", "above_the_lowest_eV": 0.6, "net_spin_μB": 4, "structure": "One Mo lies 0.85 Å beyond the sheet's outer plane of atoms, in line with a site of S on the sheet's far side along the normal, with 3 S at 2.35 (×2) and 2.39 Å and 3 Hf at 2.96 and 3.19 (×2) Å."}, {"method": "r²SCAN+rVV10, roughly, in the small cell", "above_the_lowest_eV": 0.96, "net_spin_μB": 0, "structure": "One Mo lies 0.14 Å beyond the sheet's outer plane of atoms, in line with a site of S on the sheet's far side along the normal, with 4 S at 2.29, 2.33 (×2) and 2.52 Å and 3 Hf at 2.78, 2.83 and 2.85 Å."}], "run_times": ["r²SCAN+rVV10 single point in our DFT code (36 atoms): 14 s on 4 vCPUs (AMD EPYC).", "r²SCAN+rVV10 rough relaxations of the search, up to eight in turn, in our DFT code, 20 runs (37 atoms): 169 to 2,731 s each on 4 vCPUs (AMD EPYC 9755).", "relaxations with a learned potential, and not DFT (37 atoms): 7 s on one shared H100.", "r²SCAN+rVV10 single point in our DFT code, 7 runs (108 to 109 atoms): 43 to 243 s each on 16 vCPUs (AMD EPYC, AMD EPYC 9755).", "r²SCAN+rVV10 relaxation in our DFT code, 16 runs (109 atoms): 111 to 586 s each on 16 vCPUs (AMD EPYC 9755, Intel Xeon 6975P-C, Intel Xeon Platinum 8375C).", "HSE06 single point in our DFT code (108 atoms): 17 s on one H200.", "HSE06 relaxation in our DFT code, 17 runs (109 atoms): 14 to 42 s each on one H100.", "HSE06 search for a lower electronic state in our DFT code, 7 runs (109 atoms): 34 to 103 s each on one H100.", "r²SCAN+rVV10 search for a lower electronic state in our DFT code, 6 runs (109 atoms): 307 to 989 s each on 16 vCPUs (AMD EPYC 9755, Intel Xeon 6975P-C).", "screened hybrid single point in our DFT code (108 atoms): 38 s on one H200.", "screened hybrid single point with a search for a lower electronic state in our DFT code, 5 runs (109 atoms): 48 to 215 s each on one H100.", "rev-vdW-DF2 single point in our DFT code (108 atoms): 30 s on 16 vCPUs (AMD EPYC).", "rev-vdW-DF2 relaxation with a search for a lower electronic state in our DFT code, 5 runs (109 atoms): 108 to 424 s each on 16 vCPUs (AMD EPYC 9755).", "r²SCAN+rVV10 spin–orbit single point in our DFT code (108 atoms): 22 s on one H100.", "r²SCAN+rVV10 spin–orbit single point with a search for a lower electronic state in our DFT code, 5 runs (109 atoms): 36 to 78 s each on one H100."]}